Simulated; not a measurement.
{"formula": "IrAs3", "space_group": "Im-3", "property": "point defect", "of": {"defect": "interstitial H"}, "method": {"name": "r²SCAN supercell at one k-point, searched from several starting structures in PBEsol, corrected for its size, and set against HSE06's band edges", "program": "VASP 6.6.1, with our DFT code for the band edges and the permittivity, and pydefect 0.10.1 for the correction", "known_error": "Hydrogen's levels were 0.07 eV from measured ones on average in eight semiconductors; formation energies were 0.5 eV off for Schottky and Frenkel pairs, nearly all in halides, and a like calculation of neutral oxygen vacancies was 0.8 eV off."}, "notes": ["H₂ is taken as no richer than at 1000 K and 1 bar, and all else is at 0 K."], "caution": "Some of these results are doubtful; see the notes after them.", "values": {"host_band_gap_eV": 0.75, "stable_charges": [0, -1], "transition_levels": [{"charges": "0/-1", "above_valence_band_eV": 0.66, "below_conduction_band_eV": 0.1}], "formation_energy_with_fermi_level_at_valence_band_top_eV": {"+1": 1.89, "0": 1.75, "-1": 2.4}, "formation_energy_with_fermi_level_in_mid_gap_eV": 1.75, "growth_for_these_energies": {"favours_the_defect": "most", "chemical_potentials_from_elements_at_0_K_eV": {"H": -0.71}, "in_equilibrium_with": ["H₂ gas at 1000 K and 1 bar"]}, "unpaired_electrons": {"0": 1, "-1": 0}}, "structure": {"cell": {"a": 8.514}, "sites": [["Ir", "8c", 0.25, 0.25, 0.25], ["As", "24g", 0, 0.1451, 0.3479]], "relaxed_in": "r²SCAN", "starting_structure": "a measured one from the Crystallography Open Database"}, "ground_state": {"method": "r²SCAN", "program": "our DFT code", "energy_above_hull_meV_per_atom": 0, "magnetic_order": "none"}, "notes_on_the_results": {"notes": ["Charges from +1 to −1 were calculated, in a supercell of 64 atoms whose images lie 12.0 Å apart. There, at one mean-value k-point, away from Γ, VASP relaxed ten defect structures with PBEsol, and then, with r²SCAN, the best at each charge that the defect held. A relaxation stops, often at its first step in the second functional, once it is predicted to gain under 4 meV more in the first or 8 meV in the second, and that gain is counted. One that runs out of steps may have up to 50 meV left. The size correction (after Kumagai and Oba) uses a static permittivity of 18.9, from our DFT code's perturbation theory with r²SCAN. That functional gives this crystal a direct gap of only 0.39 eV, so the permittivity is a rough one, from a coarse k-mesh that avoids the points of high symmetry.", "Aligned by the mean electrostatic potential, HSE06's valence-band top lies 0.13 eV below r²SCAN's, and its conduction-band bottom 0.25 eV above r²SCAN's, whose gap is 0.37 eV with the supercell's settings. These values leave out spin–orbit coupling, which widens the ground state's gap by 0.03 eV. Unless it is said below, a deep level stays put while those edges move, so its depth changes by that edge's shift.", "No positive state was found to be stable in the gap (though the crossing (+1/0) lies only 0.14 eV inside the valence band).", "At a charge of 0, with one unpaired electron and 47% of the atoms' spin on one As, it has 1 As at 1.55 Å, and one As atom has moved 0.8 Å towards it. At a charge of −1, it has 12 As at 2.93 to 3.41 Å and 2 Ir at 3.53 Å.", "At a charge of +1 it or the atoms near it can rearrange, but the best such structure that was found misses being stable by 0.14 eV where it comes nearest: it has 1 Ir at 1.62 Å.", "The level (0/−1) lies inside r²SCAN's own conduction band, and would leave the gap if it moved with that edge to HSE06's. The level (0/−1) lies so near the conduction-band bottom that the charge −1 may not be stable. Only the nearest neighbours are listed, so longer bonds may be left out.", "The remaining notes are on the crystal's structure and ground state.", "In r²SCAN, a gap as narrow as this crystal's is often half the real one, or less."]}, "run_times": {"this_property": ["Our DFT code, r²SCAN single point (16 atoms, 3×3×3 k-mesh): 6 s on 4 vCPUs (AMD EPYC).", "Our DFT code, HSE06 single point (16 atoms, 4×4×4 k-mesh): 39 s on 16 vCPUs (AMD EPYC).", "Our DFT code, r²SCAN single point with band energies (16 atoms, 4×4×4 k-mesh, bands at 4 k-points): 13 s on 4 vCPUs (AMD EPYC).", "Our DFT code, r²SCAN DFPT permittivity and Born charges with their ground state (16 atoms, 3×3×3 k-mesh): 4.1 min on 16 vCPUs (AMD EPYC).", "Our DFT code, r²SCAN DFPT Γ-point phonons with their ground state (16 atoms, 3×3×3 k-mesh): 8.6 min on 16 vCPUs (AMD EPYC).", "pydefect, finite-size charge corrections, 10 runs: 2 s each on 4 vCPUs (Intel Xeon), summing to 20 s.", "Its runs, timed or not, include those on the perfect crystal, and any on an element, but not those behind its hull of competing phases."]}}